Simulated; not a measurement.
{"formula": "BiPdO3", "space_group": "P2_1/m", "property": "electric field gradients and quadrupole couplings", "method": {"name": "r²SCAN", "program": "dft", "known_error": "In our tests on 74 crystals, 83 quadrupole couplings of various elements lay typically 10% from the measured ones, and within 25% four times in five, though small ones can be far off."}, "notes": ["The gradients are for atoms at rest. Vzz is the tensor's principal value of largest size. A coupling is the size of eQVzz/h, for the isotope's tabulated quadrupole moment Q (Stone, IAEA, INDC(NDS)-0833, 2021, and for Bi arXiv:2503.19488). A site's number counts its element's sites in the structure's order. The gradients are calculated with harder PAW data than usual, which can change the gradients at elements other than Bi by about a tenth.", "Spin–orbit coupling is left out, which can move the gradients at and beside Bi. In our tests it moved some heavy elements' by next to nothing, and Bi's in Bi₂Se₃ by over half."], "caution": "Some of these results are doubtful; see the notes after them.", "structure": {"cell": {"a": 5.793, "b": 7.367, "c": 6.284, "beta": 105.39}, "sites": [["Bi", "2e", 0.0036, 0.25, 0.5477], ["Bi", "2e", 0.539, 0.25, 0.0552], ["Pd", "2a", 0, 0, 0], ["Pd", "2d", 0.5, 0, 0.5], ["O", "2e", 0.1091, 0.25, 0.9529], ["O", "2e", 0.3515, 0.25, 0.4987], ["O", "4f", 0.1235, 0.5503, 0.7357], ["O", "4f", 0.3488, 0.5362, 0.1709]], "relaxed_in": "r²SCAN", "starting_structure": "a calculated one from the Alexandria database"}, "values": {"sites": {"Bi1": {"Vzz_1e21_V_per_m2": -32.9, "asymmetry": 0.47, "Vzz_axis": "towards a neighbouring O", "isotope": "209Bi", "quadrupole_coupling_size_MHz": 336, "highest_NQR_line_MHz": 55.0}, "Bi2": {"Vzz_1e21_V_per_m2": 10.2, "asymmetry": 0.08, "Vzz_axis": "at 69° to its shortest bond (to O)", "isotope": "209Bi", "quadrupole_coupling_size_MHz": 104, "highest_NQR_line_MHz": 17.3}, "Pd1": {"Vzz_1e21_V_per_m2": null}, "Pd2": {"Vzz_1e21_V_per_m2": null}, "O1": {"Vzz_1e21_V_per_m2": -11.0, "asymmetry": 0.88, "isotope": "17O", "quadrupole_coupling_size_MHz": 6.82, "highest_NQR_line_MHz": 1.84}, "O2": {"Vzz_1e21_V_per_m2": -13.6, "asymmetry": 0.1, "isotope": "17O", "quadrupole_coupling_size_MHz": 8.42, "highest_NQR_line_MHz": 2.52}, "O3": {"Vzz_1e21_V_per_m2": 9.79, "asymmetry": 0.37, "isotope": "17O", "quadrupole_coupling_size_MHz": 6.06, "highest_NQR_line_MHz": 1.77}, "O4": {"Vzz_1e21_V_per_m2": -10.2, "asymmetry": 0.74, "isotope": "17O", "quadrupole_coupling_size_MHz": 6.33, "highest_NQR_line_MHz": 1.75}}}, "ground_state": {"method": "r²SCAN", "program": "dft", "energy_above_hull_meV_per_atom": 49, "magnetic_order": "none"}, "notes_on_the_results": {"notes": ["In 10²¹ V/m², Vzz comes out as −2.98 (asymmetry 0.90) at Pd1 and −8.81 (asymmetry 0.25) at Pd2. That isn't given as a value, since it's what is left of large parts that cancel, on which our codes have disagreed.", "By Löwdin's projections, Bi1's p orbital along the axis of Vzz holds 0.62 electrons, and the two across it 0.55 each on average; Bi2's p orbital along the axis of Vzz holds 0.52 electrons, and the two across it 0.54 each on average. These counts move charge from anions to cations, so they compare only between sites with like neighbours, and to about 0.03 electron. In our tests an imbalance of under 0.2 electron followed the gradient poorly.", "Where the asymmetry is near 1, Vzz's sign and axis say little.", "The remaining notes are on the crystal's structure and ground state.", "Only estimates put some other structures of this formula higher, so one may still be lower. They rest partly on stored DFT results in the DFT code's r²SCAN+rVV10, shifted by a fit to the scale of the DFT code's r²SCAN, and partly on a structure that a learned potential relaxed, and DFT didn't.", "In our tests on compounds of Rh, Ir, Pd, Pt or Au with oxygen or a halogen, so narrow a gap in r²SCAN was typically 45 to 65% narrower than HSE06's, which may itself be too wide."]}, "run_times": {"this_property": ["r²SCAN single point with electric field gradients (20 atoms, 150 k-points, 800 eV cutoff): 26 s on 16 vCPUs (AMD EPYC).", "r²SCAN single point (20 atoms, 150 k-points): 18 s on 16 vCPUs (AMD EPYC).", "Together these used 12 vCPU-minutes."]}}